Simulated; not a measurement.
{"property": "hyperfine couplings of a paramagnetic defect, as ESR and ENDOR would see them", "host": "α-quartz SiO₂", "formula": "SiO2", "defect": "C on a site of Si next to Hf on a site of Si", "symbol": "C_Si–Hf_Si", "charge": 1, "spin_S": "1/2", "method": "Every coupling is calculated by DFT, and not measured, in the plane-wave PAW program VASP 6.6.1 (a patched build), with the tensors as in Szász, Hornos, Marsman and Gali (Phys. Rev. B 88, 075202). Each is under its method's name: the screened hybrid HSE06; DD-PBE0, an unscreened hybrid with a share of 1/ε∞ = 0.417 of exact exchange (with ε∞ from r²SCAN in our DFT code); the meta-GGA r²SCAN; or the GGA PBEsol. With less exact exchange a trapped carrier tends to spread further. The cell has 144 sites, on r²SCAN's lattice from our DFT code, with the Γ point alone, a cutoff of 400 eV and the PAW files C, Hf_sv, O and Si_GW. The starting structure and the spin came from an earlier search over sites, shapes and spins, in r²SCAN and HSE06 in our DFT code. HSE06 relaxed it at that spin, aiming at forces under 0.05 eV/Å. Each method was then made self-consistent at that one structure and spin, from HSE06's orbitals. The contact term includes VASP's perturbative term for the core's polarisation at C and O, which VASP finds with a GGA's potential in every method. It leaves out the frozen core's polarisation at Hf and Si. No quadrupole coupling is given for Hf, as the field gradient there depends too much on the PAW file or on spin–orbit coupling. The calculation is scalar-relativistic, with no spin–orbit coupling, and so has no g shift and no orbital term. It has no vibrations either. Nuclear spins, moments and abundances are from EasySpin's table, after Stone (IAEA INDC(NDS)-0658 and 0650).", "lab_check": "For nuclei other than transition-metal guests' own, the method passed its check against 73 measured couplings of 45 centres: HSE06's median error in a coupling's size was 7%, with 65 within 30%. DD-PBE0's was 7%, r²SCAN's 10% and PBEsol's 19%. HSE06's median error in 16 measured quadrupole couplings' sizes was 8%, and 58 of 71 centres had the point group of their source's model. Signs weren't checked, and many of the measured values were read from abstracts or from others' tables. Another 8 measured centres have no finished calculation.", "known_error": "In tests in HSE06 on a few centres, the largest coupling of the atom with the most spin changed by up to 7% in a cell twice as large (5 centres, in SiC, AlN, Si₃N₄ and HfO₂), by up to 3% with a higher cutoff and finer grids (9 centres), and by under 1% when relaxed further (10). In the first two of those tests, weaker couplings changed by up to 11% and 6%. All of those were at the Γ point. For five more centres in smaller cells of InGaZnO₄, In₂O₃ and ZnO, three of them at a mean-value point, the higher cutoff and finer grids changed none by over 4%. In narrower gaps the spin reaches further, and the errors are larger: for Se⁺ in Si, in PBEsol, 512 sites on a mesh changed the nearest Si's coupling by about 20%, and a weaker one by over a factor of two. Each PAW file was tested on a few small radicals or free ions, against all-electron X2C in PySCF in the same functional, with the coupling's operator by our own code. Each isotope below has VASP's error in a for the worst test with s-like spin, and for the worst with pure p or d spin, whose a comes from polarisation alone, where there was such a test. Those errors are percentages of the all-electron HSE06 value, and a positive one lies on the side away from zero. With p or d spin, much of r²SCAN's and PBEsol's difference from HSE06 in a is this error in the core's treatment, so b and the atoms' spins compare the functionals more fairly. The field gradients weren't tested in that way. Quadrupole couplings of B, Zn, Ga, Ge and In may be somewhat off. Searching 61 defects again, with three times the random moves, found a lower state at 7 of their 183 stable charges (4%).", "definitions": "Couplings are for H = S·A·I, with the state's whole spin S, and include the sign of the isotope's magnetic moment. The isotropic part a is the contact term. The axial part b is half of the dipolar principal value of largest size, so an axial tensor has a + 2b along its axis and a − b across it. At g = 2, 28.0 MHz splits a line by 1 mT. Vzz is the electric field gradient's principal value of largest size, and η is |Vxx − Vyy|/|Vzz|. In the methods other than HSE06, b and Vzz are from the principal values whose axes lie nearest to HSE06's. An atom's spin is the net spin, in electrons, of all the space that is nearer to it than to any other atom, so a vacancy's is shared among its neighbours. The parts by angular momentum are those within its PAW sphere, which misses much of a diffuse orbital and can take in some of a neighbour's. Places are in Å from the defect's middle. They and the axes are in the Cartesian frame of the primitive cell below. A small v is a vacancy.", "structure_in_HSE06": {"in_words": "One C lies 0.94 Å from a 4-fold site of Si, with 3 O at 1.25 to 1.30 Å. One Hf lies 0.34 Å from a 4-fold site of Si, with 4 O at 1.89 to 2.04 Å. Those two atoms are 3.12 Å apart.", "atoms_as_element_x_y_z_spin": ["C -0.84 1.11 0.70 0.00", "Hf 0.84 -1.11 -0.70 0.00", "O -0.54 0.31 -0.21 0.00", "O -0.99 2.36 0.46 0.00", "O -1.02 0.68 1.91 0.01", "O 1.99 -1.97 0.54 0.00", "O -0.08 -2.51 -1.58 0.00", "O 2.00 -0.54 -2.09 0.00", "O 1.66 0.84 1.34 0.91"]}, "spin_on_all_atoms_by_element": {"HSE06": {"C": 0.0, "Hf": 0.0, "O": 1.01, "Si": -0.01}, "DD-PBE0": {"C": 0.0, "Hf": 0.0, "O": 1.01, "Si": -0.01}, "r²SCAN": {"C": 0.0, "Hf": 0.0, "O": 1.01, "Si": -0.01}, "PBEsol": {"C": 0.0, "Hf": 0.0, "O": 1.01, "Si": -0.01}}, "isotopes": {"¹³C": {"I": "1/2", "γ/2π_MHz/T": 10.708, "natural_abundance_percent": 1.07, "tests_on_radicals": {"with s-like spin": {"all_electron_a_in_HSE06_MHz": 288, "VASP's_error_percent": {"HSE06": 1, "r²SCAN": 9, "PBEsol": 5}}, "with pure p spin": {"all_electron_a_in_HSE06_MHz": 83.2, "VASP's_error_percent": {"HSE06": 5, "r²SCAN": 40, "PBEsol": 19}}, "VASP's_error_in_b_in_HSE06_percent": 3}}, "¹⁷⁷Hf": {"I": "7/2", "γ/2π_MHz/T": 1.728, "Q_barn": 3.37, "natural_abundance_percent": 18.6, "tests_on_radicals": {"with pure d spin": "none", "with s-like spin": {"all_electron_a_in_HSE06_MHz": 511, "VASP's_error_percent": {"HSE06": 10, "r²SCAN": 10, "PBEsol": 12}}, "VASP's_error_in_b_in_HSE06_percent": -7}}, "¹⁷O": {"I": "5/2", "γ/2π_MHz/T": -5.774, "Q_barn": -0.0256, "natural_abundance_percent": 0.038, "tests_on_radicals": {"with s-like spin": {"all_electron_a_in_HSE06_MHz": -275, "VASP's_error_percent": {"HSE06": 3, "r²SCAN": 15, "PBEsol": 6}}, "with pure p spin": {"all_electron_a_in_HSE06_MHz": -58.8, "VASP's_error_percent": {"HSE06": 5, "r²SCAN": 69, "PBEsol": 19}}, "VASP's_error_in_b_in_HSE06_percent": 2}}, "²⁹Si": {"I": "1/2", "γ/2π_MHz/T": -8.465, "natural_abundance_percent": 4.6832, "tests_on_radicals": {"with s-like spin": {"all_electron_a_in_HSE06_MHz": -416, "VASP's_error_percent": {"HSE06": 1, "r²SCAN": -5, "PBEsol": 2}}, "with pure p spin": {"all_electron_a_in_HSE06_MHz": -145, "VASP's_error_percent": {"HSE06": 3, "r²SCAN": -15, "PBEsol": 8}}, "VASP's_error_in_b_in_HSE06_percent": -1}}}, "about_the_shells": "No symmetry was imposed on the runs. The approximate point group has those of the crystal's operations that keep the nearby atoms within 0.07 Å (0.2 Å in a flexible network, if its bonds match), and the main spins and their couplings within 15%, in HSE06 or on a mesh if one was run. Spins and tensors are averaged over it, since the supercell and its k-point often have less symmetry than the defect. Where they split like nuclei by more than that, the group found is too low. A shell is the nuclei of one element that lie about as far from the defect's middle and whose principal values match within about 5% of the largest, by symmetry or by chance. Its values are their mean, and its place, neighbours and axis are those of one of them. Only the defect's own atoms, those with the most spin and the most strongly coupled are given, and none that lies nearly as close to the defect's image in the next cell. The values are for one frozen structure, whose spin can be gathered on fewer atoms than ESR finds. A real centre that hops or tunnels between like distortions shows their average, and one on another of the host's sites may differ.", "approximate_point_group": "C1", "shells": [{"nucleus": "¹³C", "count": 1, "role": "the defect's own", "place_Å": "-0.84 1.11 0.70", "from_the_nearest_atom_with_the_most_spin_Å": 2.6, "neighbours": "3 O at 1.25 to 1.30 Å", "spin_on_each_atom": {"HSE06": 0.001, "DD-PBE0": 0.0, "r²SCAN": 0.001, "PBEsol": 0.001}, "isotropic_a_MHz": {"HSE06": -0.26, "DD-PBE0": -0.24, "r²SCAN": -0.37, "PBEsol": -0.41}, "core's_part_of_a_in_HSE06_MHz": 0.04, "axial_b_MHz": {"HSE06": 1.05, "DD-PBE0": 1.06, "r²SCAN": 1.02, "PBEsol": 0.95}, "principal_values_in_HSE06_MHz": [1.83, -1.41, -1.2], "axis_of_b_in_HSE06": "0.93 -0.15 0.33"}, {"nucleus": "¹⁷⁷Hf", "count": 1, "role": "the defect's own", "place_Å": "0.84 -1.11 -0.70", "from_the_nearest_atom_with_the_most_spin_Å": 2.94, "neighbours": "4 O at 1.89 to 2.04 Å", "spin_on_each_atom": {"HSE06": -0.002, "DD-PBE0": -0.001, "r²SCAN": -0.002, "PBEsol": -0.002}, "spin_in_its_sphere_in_HSE06": {"d": -0.001}, "isotropic_a_MHz": {"HSE06": -1.01, "DD-PBE0": -0.87, "r²SCAN": -0.93, "PBEsol": -1.5}, "axial_b_MHz": {"HSE06": -0.09, "DD-PBE0": -0.09, "r²SCAN": -0.16, "PBEsol": -0.13}, "principal_values_in_HSE06_MHz": [-1.2, -0.95, -0.89], "axis_of_b_in_HSE06": "0.64 0.56 0.53"}, {"nucleus": "¹⁷O", "count": 1, "role": "the one with the most spin in HSE06", "place_Å": "1.66 0.84 1.34", "neighbours": "1 Si at 1.68 Å", "spin_on_each_atom": {"HSE06": 0.909, "DD-PBE0": 0.938, "r²SCAN": 0.874, "PBEsol": 0.781}, "spin_in_its_sphere_in_HSE06": {"s": 0.012, "p": 0.713}, "isotropic_a_MHz": {"HSE06": -42.9, "DD-PBE0": -53.7, "r²SCAN": -96.4, "PBEsol": -24.1}, "core's_part_of_a_in_HSE06_MHz": 112, "axial_b_MHz": {"HSE06": -134, "DD-PBE0": -137, "r²SCAN": -130, "PBEsol": -114}, "principal_values_in_HSE06_MHz": [-310, 91.6, 89.8], "axis_of_b_in_HSE06": "0.86 0.14 -0.48", "quadrupole_coupling_eQVzz/h_MHz": {"HSE06": -15.4, "DD-PBE0": -15.8, "r²SCAN": -14.8, "PBEsol": -12.7}, "η_in_HSE06": 0.5}, {"nucleus": "²⁹Si", "count": 1, "place_Å": "2.59 0.59 2.71", "from_the_nearest_atom_with_the_most_spin_Å": 1.68, "neighbours": "4 O at 1.59 to 1.68 Å", "spin_on_each_atom": {"HSE06": -0.007, "DD-PBE0": -0.006, "r²SCAN": -0.011, "PBEsol": -0.009}, "spin_in_its_sphere_in_HSE06": {"s": -0.004, "p": -0.01, "d": 0.001}, "isotropic_a_MHz": {"HSE06": 37.7, "DD-PBE0": 39.2, "r²SCAN": 39.5, "PBEsol": 36.6}, "axial_b_MHz": {"HSE06": -0.93, "DD-PBE0": -0.8, "r²SCAN": -0.75, "PBEsol": -0.79}, "principal_values_in_HSE06_MHz": [38.9, 38.3, 35.8], "axis_of_b_in_HSE06": "0.54 -0.19 0.82"}, {"nucleus": "¹⁷O", "count": 1, "place_Å": "4.04 0.40 2.07", "from_the_nearest_atom_with_the_most_spin_Å": 2.52, "neighbours": "2 Si at 1.60 to 1.62 Å", "spin_on_each_atom": {"HSE06": 0.06, "DD-PBE0": 0.043, "r²SCAN": 0.081, "PBEsol": 0.115}, "spin_in_its_sphere_in_HSE06": {"s": 0.001, "p": 0.055}, "isotropic_a_MHz": {"HSE06": -2.45, "DD-PBE0": -4.38, "r²SCAN": -6.14, "PBEsol": -0.66}, "core's_part_of_a_in_HSE06_MHz": 9.44, "axial_b_MHz": {"HSE06": -11.6, "DD-PBE0": -8.7, "r²SCAN": -14.9, "PBEsol": -19.4}, "principal_values_in_HSE06_MHz": [-25.6, 9.17, 9.13], "axis_of_b_in_HSE06": "0.78 -0.21 0.60", "quadrupole_coupling_eQVzz/h_MHz": {"HSE06": -4.93, "DD-PBE0": -5.17, "r²SCAN": -4.52, "PBEsol": -4.21}, "η_in_HSE06": 0.53}, {"nucleus": "¹⁷O", "count": 1, "place_Å": "-1.02 0.68 1.91", "from_the_nearest_atom_with_the_most_spin_Å": 2.74, "neighbours": "1 C at 1.30 Å and 1 Si at 1.69 Å", "spin_on_each_atom": {"HSE06": 0.012, "DD-PBE0": 0.011, "r²SCAN": 0.014, "PBEsol": 0.016}, "spin_in_its_sphere_in_HSE06": {"s": 0.001, "p": 0.009}, "isotropic_a_MHz": {"HSE06": -9.22, "DD-PBE0": -9.04, "r²SCAN": -10.9, "PBEsol": -9.11}, "core's_part_of_a_in_HSE06_MHz": 1.38, "axial_b_MHz": {"HSE06": -2.23, "DD-PBE0": -2.01, "r²SCAN": -2.58, "PBEsol": -2.69}, "principal_values_in_HSE06_MHz": [-13.7, -7.08, -6.91], "axis_of_b_in_HSE06": "0.99 0.04 0.15", "quadrupole_coupling_eQVzz/h_MHz": {"HSE06": -8.93, "DD-PBE0": -9.15, "r²SCAN": -8.81, "PBEsol": -8.39}, "η_in_HSE06": 0.83}, {"nucleus": "²⁹Si", "count": 1, "place_Å": "5.01 0.97 0.90", "from_the_nearest_atom_with_the_most_spin_Å": 3.38, "neighbours": "4 O at 1.60 to 1.62 Å", "spin_on_each_atom": {"HSE06": 0.0, "DD-PBE0": -0.001, "r²SCAN": 0.0, "PBEsol": 0.0}, "isotropic_a_MHz": {"HSE06": 1.33, "DD-PBE0": 1.33, "r²SCAN": 1.74, "PBEsol": 1.33}, "axial_b_MHz": {"HSE06": -0.53, "DD-PBE0": -0.49, "r²SCAN": -0.57, "PBEsol": -0.6}, "principal_values_in_HSE06_MHz": [1.92, 1.78, 0.28], "axis_of_b_in_HSE06": "0.99 0.03 -0.16"}, {"nucleus": "²⁹Si", "count": 1, "place_Å": "1.06 -1.33 4.57", "from_the_nearest_atom_with_the_most_spin_Å": 3.94, "neighbours": "4 O at 1.61 to 1.62 Å", "spin_on_each_atom": {"HSE06": 0.0, "DD-PBE0": 0.0, "r²SCAN": 0.0, "PBEsol": 0.0}, "isotropic_a_MHz": {"HSE06": 1.08, "DD-PBE0": 0.94, "r²SCAN": 1.64, "PBEsol": 2.22}, "axial_b_MHz": {"HSE06": -0.24, "DD-PBE0": -0.24, "r²SCAN": -0.23, "PBEsol": -0.24}, "principal_values_in_HSE06_MHz": [1.36, 1.28, 0.61], "axis_of_b_in_HSE06": "-0.15 -0.54 0.83"}], "agreement_between_methods": {"about": "Each is against HSE06. The overlap is 1 − Σ|s − s′|/Σ(|s| + |s′|) over all atoms, and is 1 where their spins are the same. The counts and the mean are over the shells above that have a principal value of 5 MHz or more in HSE06, and the mean is of the changes' sizes, in the principal value whose axis lies nearest to that of HSE06's largest.", "DD-PBE0": {"overlap_of_the_atoms'_spins": 0.97, "shells_with_the_same_sign_of_a": "4 of 4", "same_strongest_shell": true, "mean_change_in_the_largest_principal_value_percent": 7}, "r²SCAN": {"overlap_of_the_atoms'_spins": 0.96, "shells_with_the_same_sign_of_a": "4 of 4", "same_strongest_shell": true, "mean_change_in_the_largest_principal_value_percent": 19}, "PBEsol": {"overlap_of_the_atoms'_spins": 0.87, "shells_with_the_same_sign_of_a": "4 of 4", "same_strongest_shell": true, "mean_change_in_the_largest_principal_value_percent": 21}}, "host_crystal": {"space_group": "P3_221", "primitive_cell_Å": ["4.9192 0.0000 0.0000", "-2.4596 4.2602 0.0000", "0.0000 0.0000 5.4160"], "supercell_matrix": [[-2, 1, 0], [-2, -3, 0], [2, 1, 2]], "nearest_image_Å": 13}, "run_times": ["a rough start in PBEsol or PBEsol+U, an HSE06 relaxation, and the couplings in HSE06 and then in the three other methods, in VASP (144 atoms): 6,913 s on 16 vCPUs (AMD EPYC)."]}